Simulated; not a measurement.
{"formula": "RbP2IO8", "space_group": "C2/m", "property": "effective masses", "method": {"name": "r²SCAN without spin–orbit coupling or phonons, as the bare bands' conductivity masses, averaged over each edge's carriers at 300 K", "program": "The DFT code and BoltzTraP2 26.3.1", "known_error": "In our tests against HSE06 with spin–orbit coupling, r²SCAN's mean masses were 8% off for the electrons of 12 semiconductors and 13% off for the holes of nine, which were mostly too light."}, "notes": ["A carrier's mass is the harmonic mean over directions.", "The distance to the next band is the least at one k-point, among the states within 0.1 eV of the edge.", "Spin–orbit coupling on its heavy atoms can change the masses markedly.", "Values are capped at 50 mₑ. A heavier mass is only rough, and the interpolation's noise can make it far too light.", "Coordinates of k are in the reciprocal axes of the conventional cell.", "The remaining notes are on the crystal's structure and ground state.", "The gap in r²SCAN is typically 20 to 30% too narrow, by our tests.", "With spin–orbit coupling a gap in r²SCAN is usually too narrow, so it needn't be nearer the real one than the gap without."], "values": {"electron_mass_mₑ": 1.1, "electron_masses_by_direction_mₑ": {"along b": 0.39, "at 9° from a": 20, "at 9° from the normal to the ab plane": "over 50"}, "electron_density_of_states_mass_mₑ": 5.6, "effective_density_of_conduction_states_at_300_K_per_cm3": 3.4e+20, "conduction_bottom_at": "zone-boundary point k = (1, 0, −0.5)", "distance_to_the_next_conduction_band_eV": 0.4, "hole_mass_mₑ": 2.9, "hole_masses_by_direction_mₑ": {"along b": 1.4, "along a": 3.1, "normal to the ab plane": "over 50"}, "hole_density_of_states_mass_mₑ": 6.4, "effective_density_of_valence_states_at_300_K_per_cm3": 4.1e+20, "valence_top_at": "near k = (0, 0.39, 0.5)", "distance_to_the_next_valence_band_eV": 0.64}, "structure": {"cell": {"a": 8.272, "b": 5.333, "c": 8.547, "beta": 95.64}, "sites": [["Rb", "2a", 0, 0, 0], ["P", "4i", 0.3742, 0, 0.6992], ["I", "2c", 0, 0, 0.5], ["O", "4i", 0.2488, 0, 0.5492], ["O", "4i", 0.3094, 0, 0.854], ["O", "8j", 0.0152, 0.2639, 0.3201]], "relaxed_in": "r²SCAN", "starting_structure": "a calculated one from the Alexandria database"}, "ground_state": {"method": "r²SCAN", "program": "dft", "energy_above_hull_meV_per_atom": 32, "magnetic_order": "none"}, "notes_on_the_results": {"notes": ["Electrons, whose edge lies at the zone-boundary point k = (1, 0, −0.5): 0.39 mₑ along b, 19.6 at 9° from a and 63 at 9° from the normal to the ab plane, with a harmonic mean of 1.14. Their density-of-states mass, with all bands and valleys, is 5.63 mₑ. At the edge's own wavevector, the next band lies 0.80 eV higher. Among the states within 0.1 eV of the edge, that vertical distance falls to about 0.40 eV.", "Holes, whose edge lies at a point near k = (0, 0.39, 0.5): 1.43 mₑ along b, 3.14 along a and 77 normal to the ab plane, with a harmonic mean of 2.91. Their density-of-states mass, with all bands and valleys, is 6.41 mₑ. At the edge's own wavevector, the next band lies 0.90 eV lower. Among the states within 0.1 eV of the edge, that vertical distance falls to about 0.64 eV."]}, "run_times": {"this_property": ["r²SCAN single point with band energies (12 atoms, 50 k-points, bands at 85 k-points): 12 s on 4 vCPUs (AMD EPYC).", "r²SCAN single point with band energies, 4 runs (12 atoms, 50 k-points): from 10 s (bands at 320 k-points) to 13 s (bands at 295 k-points) on 16 vCPUs (Intel Xeon), summing to 47 s.", "BoltzTraP2, band interpolation and Boltzmann transport (12 atoms, 3 bands, 591 irreducible k-points): 5 s on 4 vCPUs (Intel Xeon).", "Together these used 14 vCPU-minutes."]}}